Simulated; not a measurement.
{"formula": "PdSeO3", "space_group": "C2/m", "property": "self-trapping of a carrier as a small polaron", "of": {"carrier": "hole"}, "method": {"name": "r²SCAN+rVV10 supercell at one k-point, searched from several distortions in PBEsol, with the carrier's self-interaction avoided by taking its energy from an orbital of the distorted, neutral cell and its forces from a run with a twentieth of it", "program": "VASP 6.6.1, with our DFT code for the permittivities", "known_error": "In 34 cases in oxides and halides, of which only three were free holes, it agreed with measurement on whether a carrier traps itself."}, "notes": ["A starting distortion around a single atom was calculated for Pd, O and Se. Much of the valence-band top lies on Pd."], "caution": "The crystal's structure or ground state is in some doubt; see the notes after the results.", "structure": {"cell": {"a": 6.582, "b": 7.082, "c": 7.017, "beta": 117.35}, "sites": [["Pd", "4e", 0.25, 0.25, 0], ["Se", "4i", 0.1691, 0, 0.3556], ["O", "4i", 0.1136, 0, 0.8655], ["O", "8j", 0.2244, 0.3083, 0.7096]], "relaxed_in": "r²SCAN+rVV10", "starting_structure": "a calculated one from the Materials Project"}, "values": {"trapping_energy_eV": 0.0}, "ground_state": {"method": "r²SCAN+rVV10", "program": "our DFT code", "energy_above_hull_meV_per_atom": 7, "magnetic_order": "none"}, "notes_on_the_results": {"notes": ["The supercell has 50 atoms, and its images lie 9.7 Å apart. In that cell, at one mean-value k-point, away from Γ, VASP relaxed seven starting distortions with PBEsol, in which none bound the hole, and then the likeliest of them with r²SCAN+rVV10. In r²SCAN+rVV10, at that k-point, the undistorted cell's highest filled orbital is 91% on Pd and 7% on O, counting only what lies within spheres about the atoms.", "No self-trapped hole was found. From the likeliest starting structure it spread too far to count as localised in both functionals, even when the forces that it exerts on the atoms were artificially increased. So the trapping energy is given as 0. A large polaron, wider than the cell, isn't ruled out.", "The remaining notes are on the crystal's structure and ground state.", "In our tests on compounds of Rh, Ir, Pd, Pt or Au with oxygen or a halogen, so narrow a gap in r²SCAN+rVV10 was typically 45 to 65% narrower than HSE06's, which may itself be too wide."]}, "run_times": {"this_property": ["Our DFT code, r²SCAN single point, 2 runs (10 atoms): 7 s (64 k-points) and 10 s (288 k-points) on 4 vCPUs (AMD EPYC).", "Our DFT code, r²SCAN single point with band energies (10 atoms, 144 k-points, bands at 258 k-points): 8 s on 16 vCPUs (AMD EPYC).", "Our DFT code, r²SCAN single point with band energies (10 atoms, 144 k-points, bands at 22 k-points): 7 s on 4 vCPUs (AMD EPYC).", "Our DFT code, r²SCAN DFPT Γ-point phonons, permittivity and Born charges with their ground state (10 atoms, 288 k-points, further k-points of its own for the field's response): 3.7 min on 16 vCPUs (Intel Xeon).", "pydefect, finite-size charge corrections, 2 runs: 2 to 3 s each on 4 vCPUs."]}}